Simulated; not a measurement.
{"formula": "ThB2C", "space_group": "R-3m", "property": "plasma frequency and Fermi velocity", "method": {"name": "r²SCAN", "program": "The DFT code and BoltzTraP2 26.3.1", "known_error": "In our tests on 28 metals, its plasma frequencies missed the measured ones by 13% in the median and were mostly too high, most of all in the magnets Fe and FeSn, at 1.7 and 2.6 times the measured."}, "notes": ["BoltzTraP2 interpolated the bands from 8057 irreducible k-points. The sums over the Fermi surface are at 300 K, without spin–orbit coupling. The plasma frequency is Drude's, unscreened. All electrons are taken to have one mean free path λ, which isn't calculated. Correlations that make electrons heavier are left out."], "values": {"plasma_frequency_eV": 3.96, "rms_fermi_velocity_1e5_m_per_s": 6.92, "resistivity_times_mean_free_path_1e-16_ohm_m2": 22.3, "lowest_plasma_frequency_eV": 3.47, "highest_plasma_frequency_eV": 4.18, "resistivity_times_mean_free_path_along_best_axis_1e-16_ohm_m2": 20.1, "resistivity_times_mean_free_path_along_worst_axis_1e-16_ohm_m2": 28.6}, "structure": {"cell": {"a": 6.7, "c": 11.484}, "sites": [["Th", "3a", 0, 0, 0], ["Th", "6c", 0, 0, 0.3157], ["B", "18g", 0.2767, 0, 0.5], ["C", "9d", 0.5, 0, 0.5]], "relaxed_in": "r²SCAN", "starting_structure": "a calculated one from the Materials Project"}, "ground_state": {"method": "r²SCAN", "program": "dft", "energy_above_hull_meV_per_atom": 0, "magnetic_order": "none"}, "notes_on_the_results": {"notes": ["The plasma frequency is 4.18 eV in the ab plane and 3.47 along c, with a root mean square of 3.96.", "The resistivity times λ is 20.1 × 10⁻¹⁶ Ω m² in the ab plane and 28.6 along c, with a harmonic mean of 22.3."]}, "run_times": {"this_property": ["r²SCAN single point with band energies (12 atoms, 7×7×7 k-mesh, bands at 58 k-points): 14 s on 4 vCPUs (AMD EPYC).", "r²SCAN single point with band energies, 14 runs (12 atoms, 7×7×7 k-mesh): from 8 s (bands at 320 k-points) to 27 s (bands at 2,014 k-points) on 16 vCPUs (AMD EPYC), summing to 3.9 min.", "BoltzTraP2, band interpolation and Boltzmann transport, 5 runs (12 atoms, 4 bands): from 5 s (58 irreducible k-points) to 39 s (2,783 irreducible k-points) on 4 vCPUs (AMD EPYC), summing to 67 s.", "BoltzTraP2, band interpolation and Boltzmann transport (12 atoms, 4 bands, 8,057 irreducible k-points): 4.8 min on 32 vCPUs (AMD EPYC).", "Together these used 3.7 vCPU-hours."]}}